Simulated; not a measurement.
{"series": "Defects between the atoms in Si, at a charge of −1, as scatterers of heat", "what_changes": "the guest", "about": "These values are gathered from the members' own records, and the series may have further members that aren't given here. A pair of members is compared in the methods that have both. The methods disagree on it if two put it in opposite orders, each by more than any stated margin, and it's otherwise too close to tell if one is within that margin. Signs are counted likewise. A percentage is null where the mean size is within the margin. Agreement between methods doesn't show that they're right.", "quantities": [{"quantity": "the thermal resistivity that 1e20 defects per cm³ add at 300 K, in m K/kW", "methods_and_checks": ["Each value is from VASP's force constants in that method, our T-matrix for one defect, and phono3py's Boltzmann equation, with our own sum over the three lowest branches. HSE06 and PBEsol take part of their force constants from r²SCAN, so the three aren't independent. Scattering by free carriers is left out, and for dopants that give them the measured added resistivity is typically four times r²SCAN's. For other impurities r²SCAN's is typically off by a factor of 1.6, either way. Both missed our pass mark of 1.5. Defects nearly always lower the conductivity, so the tally of signs says little here."], "members": [{"member": "H", "r²SCAN": 2.14, "HSE06": 2.14, "PBEsol": 2.67}, {"member": "B", "note": "It's rough in every method, for a reason that its own record gives.", "r²SCAN": 8.34, "HSE06": 7.62, "PBEsol": 10.7}, {"member": "N", "note": "It's rough in r²SCAN, for a reason that its own record gives.", "r²SCAN": 4.53}, {"member": "F", "r²SCAN": 3.8, "HSE06": 3.54, "PBEsol": 3.96}], "agreement": {"all methods": {"on_each_member's_sign": {"agree": 3, "disagree": 0}, "on_each_pair's_order": {"agree": 3, "disagree": 0}}, "HSE06 against r²SCAN": {"on_each_member's_sign": {"agree": 3, "disagree": 0}, "on_each_pair's_order": {"agree": 3, "disagree": 0}, "mean_difference": -0.327, "mean_absolute_difference_as_percent_of_the_mean_size": 6.9, "mean_absolute_difference_in_changes_between_members_as_percent_of_their_mean_size": 11.6}, "PBEsol against r²SCAN": {"on_each_member's_sign": {"agree": 3, "disagree": 0}, "on_each_pair's_order": {"agree": 3, "disagree": 0}, "mean_difference": 1.02, "mean_absolute_difference_as_percent_of_the_mean_size": 21.4, "mean_absolute_difference_in_changes_between_members_as_percent_of_their_mean_size": 35.5}}}, {"quantity": "the fall in the conductivity, as a mean over directions, at 300 K with 1e20 defects per cm³, in per cent", "methods_and_checks": ["Each value is from VASP's force constants in that method, our T-matrix for one defect, and phono3py's Boltzmann equation, with our own sum over the three lowest branches. HSE06 and PBEsol take part of their force constants from r²SCAN, so the three aren't independent. Scattering by free carriers is left out, and for dopants that give them the measured added resistivity is typically four times r²SCAN's. For other impurities r²SCAN's is typically off by a factor of 1.6, either way. Both missed our pass mark of 1.5. Defects nearly always lower the conductivity, so the tally of signs says little here."], "members": [{"member": "H", "r²SCAN": 25.3, "HSE06": 26.4, "PBEsol": 25.4}, {"member": "B", "note": "It's rough in every method, for a reason that its own record gives.", "r²SCAN": 57.0, "HSE06": 56.1, "PBEsol": 57.8}, {"member": "N", "note": "It's rough in r²SCAN, for a reason that its own record gives.", "r²SCAN": 41.9}, {"member": "F", "r²SCAN": 37.6, "HSE06": 37.2, "PBEsol": 33.5}], "agreement": {"margin": 1.0, "all methods": {"on_each_member's_sign": {"agree": 3, "disagree": 0}, "on_each_pair's_order": {"agree": 3, "disagree": 0}}, "HSE06 against r²SCAN": {"on_each_member's_sign": {"agree": 3, "disagree": 0}, "on_each_pair's_order": {"agree": 3, "disagree": 0}, "mean_difference": -0.0667, "mean_absolute_difference_as_percent_of_the_mean_size": 2.0, "mean_absolute_difference_in_changes_between_members_as_percent_of_their_mean_size": 6.3}, "PBEsol against r²SCAN": {"on_each_member's_sign": {"agree": 3, "disagree": 0}, "on_each_pair's_order": {"agree": 3, "disagree": 0}, "mean_difference": -1.07, "mean_absolute_difference_as_percent_of_the_mean_size": 4.2, "mean_absolute_difference_in_changes_between_members_as_percent_of_their_mean_size": 15.5}}}]}